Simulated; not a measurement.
{"formula": "Ti3PdZn4", "space_group": "P4/mmm", "property": "plasma frequency and Fermi velocity", "method": {"name": "r²SCAN", "program": "The DFT code and BoltzTraP2 26.3.1", "known_error": "In our tests on 28 metals, its plasma frequencies missed the measured ones by 13% in the median and were mostly too high, most of all in the magnets Fe and FeSn, at 1.7 and 2.6 times the measured."}, "notes": ["BoltzTraP2 interpolated the bands from 264 irreducible k-points. The sums over the Fermi surface are at 300 K, without spin–orbit coupling. The plasma frequency is Drude's, unscreened. All electrons are taken to have one mean free path λ, which isn't calculated. Correlations that make electrons heavier are left out.", "These are the figures of the magnetic order that is given, and can change much with that order.", "The remaining notes are on the crystal's structure and ground state.", "r²SCAN can give a metal moments that are too large, or that the real one lacks, and can choose the wrong order."], "caution": "The crystal's structure or ground state is in some doubt; see the notes after the results.", "values": {"plasma_frequency_eV": 2.48, "rms_fermi_velocity_1e5_m_per_s": 3.0, "resistivity_times_mean_free_path_1e-16_ohm_m2": 25.0, "lowest_plasma_frequency_eV": 0.73, "highest_plasma_frequency_eV": 2.99, "resistivity_times_mean_free_path_along_best_axis_1e-16_ohm_m2": 17.4, "resistivity_times_mean_free_path_along_worst_axis_1e-16_ohm_m2": 219}, "structure": {"cell": {"a": 3.099, "c": 12.523}, "sites": [["Ti", "1a", 0, 0, 0], ["Ti", "2g", 0, 0, 0.2543], ["Pd", "1b", 0, 0, 0.5], ["Zn", "2h", 0.5, 0.5, 0.1249], ["Zn", "2h", 0.5, 0.5, 0.3865]], "relaxed_in": "r²SCAN", "starting_structure": "a calculated one from the Alexandria database"}, "ground_state": {"method": "r²SCAN", "program": "dft", "energy_above_hull_meV_per_atom": 71, "magnetic_order": "antiferromagnetic", "kind_of_order_is_decided_in_this_method": false}, "notes_on_the_results": {"notes": ["The plasma frequency is 2.99 eV in the ab plane and 0.73 along c, with a root mean square of 2.48. On their own k-mesh, these sums have 0.39 states per eV and atom at the Fermi level.", "The resistivity times λ is 17.4 × 10⁻¹⁶ Ω m² in the ab plane and 219 along c, with a harmonic mean of 25.0.", "The remaining notes are on the crystal's structure and ground state.", "Started from a learned potential's guess instead, DFT relaxes the crystal into another form, with space group P4/mmm and 15.07 Å³ per atom, which is 15 meV per atom lower, and which the energy above the hull doesn't count."]}, "run_times": {"this_property": ["r²SCAN single point with band energies, 5 runs (16 atoms, 392 k-points, spin-polarised): from 35 s (bands at 55 k-points) to 80 s (bands at 320 k-points) on 16 vCPUs (AMD EPYC), summing to 4.9 min.", "BoltzTraP2, band interpolation and Boltzmann transport, 3 runs (16 atoms, 22 bands): from 11 s (108 irreducible k-points) to 13 s (55 irreducible k-points) on 4 vCPUs (Intel Xeon), summing to 36 s.", "Together these used 80 vCPU-minutes."]}}